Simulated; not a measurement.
{"material": "R-3m Bi(0001) on P-6m2 WN(0001)", "family": "joints between two conductors", "design": {"substrate": "WN", "film": "Bi", "fit": 1}, "method": "One abrupt interface between two stoichiometric slabs in vacuum, at 0 K, with the film strained to the substrate. Indices are on the axes of each space group's standard setting. Each crystal was relaxed beforehand in r²SCAN+rVV10 in VASP. The learned potential PET-MAD ranked its faces and endings, and with D3 chose the arrangement, and but for magnetic metals and some other magnets set the film's thinning and inner displacements and each slab's far face, which DFT holds as they are. r²SCAN+rVV10 in our DFT code (PAW, 480 eV, dipole correction) relaxed up to 6 Å on each side of the interface, and the same atoms of each slab alone, for up to three pairs of endings. The values are those of the pair with the highest work of separation less the cost of its two cuts, which is the potential's less what the bare slabs gain in DFT.", "check_against_measurements": {"summary": "The works were compared with published values for 30 pairs. The 6 pairs of solid elements, whose values rest on estimated surface energies, were 0.27 J/m² off (root mean square), but the 24 of a metal on a carbide, nitride or boride, mostly measured as liquid drops and then raised by 28% (the median by which the solid metals' calculated surface energies exceed their liquids' measured surface tensions), were 1.3 J/m² too high on average, and their differences hardly beat predicting none (1.15 against 1.26 J/m²). The work functions of 41 faces, nearly all of elements, were 0.31 eV off, and 0.11 eV too low on average. Works between other compounds, and the distance, are unchecked. About a fifth of the library was added after this comparison: most of its magnets, ordered alloys and semimetals, every crystal of over 24 atoms, and those with Pr, Nd or a noble gas.", "properties": {"work of separation": {"bar": "missed, with an error in a change of 1.18 J/m², against a bar of 0.45 and 1.44 for predicting no change", "least_change_taken_as_resolved": "1.45 J/m²"}, "contact potential": {"bar": "missed, with an error in a change of 0.41 eV, against a bar of 0.30 and 0.82 for predicting no change", "least_change_taken_as_resolved": "0.45 eV"}}}, "warnings": ["Nothing tests how far the two crystals would react in time, or whether this interface could be grown. Other faces, endings or oxygen contents can give very different values."], "caution": "Some of these results are doubtful; see the notes after them.", "substrate": {"formula": "WN", "space_group": "P-6m2", "lattice_lengths_A": [2.845, 2.845, 2.888], "face": "(0001)", "cells_in_the_ending": 1, "outer_planes_before_relaxing": "W, N at 1.4 Å, W at 2.9 Å", "on_the_relaxed_bare_face": "each element's outermost atom lies at a depth of 0.0 Å for W and 1.4 Å for N", "bare_work_function_eV": 5.28}, "film": {"formula": "Bi", "space_group": "R-3m", "lattice_lengths_A": [4.524, 4.524, 12.052], "face": "(0001)", "cells_in_the_ending": 1, "outer_planes_before_relaxing": "Bi, Bi at 1.6 Å", "note": "The lattice lengths are the unstrained crystal's, and the bare levels the strained film's.", "bare_work_function_eV": 3.84}, "fit": "3 cells of Bi(0001) on 7 of WN(0001), with [1-100] along [5-4-10], in 49.1 Å² and 74 atoms; the film is strained by −3.9% and −3.9% in the plane and +6.4% along its normal", "values": {"work_of_separation_J_per_m2": 1.74, "shortest_distance_across_A": 2.78, "contact_potential_eV": -1.44}, "standard_errors": {}, "definitions": {"work_of_separation_J_per_m2": "The energy to part the interface into two relaxed slabs, with the film still strained.", "shortest_distance_across_A": "The shortest distance between an atom of the substrate and one of the film.", "contact_potential_eV": "The film's work function less the substrate's, on the bare faces that join."}, "search": ["the learned potential PET-MAD, with D3's dispersion, relaxed 32 placings of 2 pairs of endings, and has a work of separation of 1.41 J/m² for this one", "WN ends, before relaxing and in one cell of its face, in W, N at 1.4 Å, W at 2.9 Å", "Bi ends, before relaxing and in one cell of its face, in Bi, Bi at 1.6 Å"], "other_endings": ["in the same DFT with WN ending in N, W at 1.4 Å, N at 2.9 Å, which ranks 0.50 J/m² behind: contact potential −3.29 eV and work of separation 1.27 J/m², with a bare work function of 7.13 eV for WN and Bi–N nearest across (its joined cell's furthest atom, of N, moved 0.30 Å)"], "bonding": "shortest distance across 2.78 Å (Bi–W, the film's atom first); contacts within 1.17 times their covalent radii and 0.7 Å of both atoms' shortest: Bi–W 18.3 per nm² at 2.78–3.48 Å", "structure": {"cell_A": [[-1.422, 7.391, 0.0], [-5.69, -4.927, 0.0], [0.0, 0.0, 35.84]], "symbols": "N W N W N W N W N W N W N W N W N W N W N W N W N W N W N W N W N W N W N W N W N W N W N W N W N W N W N W N W Bi Bi Bi Bi Bi Bi Bi Bi Bi Bi Bi Bi Bi Bi Bi Bi Bi Bi", "substrate_atoms": 56, "positions_from_the_learned_potential_A": [[-4.26, -0.82, 6.61], [-4.26, -2.46, 7.74], [-4.26, -0.82, 9.28], [-4.27, -2.46, 10.65], [-4.27, -0.82, 12.08], [-4.27, -2.46, 13.5], [-4.28, -0.82, 14.92], [-4.27, -2.48, 16.31], [-5.68, 1.65, 6.61], [-5.68, 0.0, 7.74], [-5.69, 1.64, 9.28], [-5.69, 0.0, 10.65], [-5.69, 1.64, 12.08], [-5.69, -0.01, 13.53], [-5.7, 1.63, 14.91], [-5.69, -0.01, 16.38], [-2.84, 1.65, 6.61], [-2.84, 0.0, 7.74], [-2.84, 1.64, 9.28], [-2.84, 0.0, 10.65], [-2.84, 1.64, 12.08], [-2.85, -0.01, 13.52], [-2.85, 1.63, 14.91], [-2.85, -0.01, 16.35], [-4.26, 4.11, 6.61], [-4.26, 2.47, 7.74], [-4.26, 4.11, 9.28], [-4.27, 2.47, 10.65], [-4.27, 4.11, 12.07], [-4.27, 2.46, 13.5], [-4.27, 4.1, 14.88], [-4.27, 2.46, 16.31], [-5.68, -3.28, 6.61], [-7.11, 2.47, 7.74], [-5.69, -3.28, 9.28], [-5.69, -4.93, 10.65], [-5.69, -3.29, 12.08], [-1.42, 7.39, 13.52], [-5.7, -3.29, 14.91], [-1.43, 7.38, 16.35], [-1.42, 4.11, 6.61], [-1.42, 2.47, 7.74], [-1.42, 4.11, 9.28], [-1.42, 2.47, 10.65], [-1.42, 4.1, 12.08], [-1.43, 2.46, 13.52], [-1.42, 4.1, 14.91], [-1.42, 2.45, 16.35], [-1.42, -0.82, 6.61], [-2.84, 4.93, 7.74], [-1.42, -0.82, 9.28], [-2.84, 4.93, 10.65], [-1.42, -0.82, 12.08], [-2.85, 4.92, 13.5], [-1.43, -0.83, 14.91], [-2.85, 4.92, 16.31], [-3.33, -0.85, 29.23], [-4.28, 4.08, 27.54], [-5.22, -2.5, 24.87], [-3.31, -0.9, 23.09], [-1.42, 0.79, 20.87], [-5.34, -2.46, 18.91], [-6.17, 2.43, 29.23], [-5.7, -0.03, 27.54], [-2.37, 5.72, 24.87], [-6.14, 2.46, 23.09], [-4.26, 4.08, 20.96], [-2.27, 5.81, 18.92], [-1.91, 3.25, 29.23], [-1.43, 0.79, 27.54], [-3.79, 1.61, 24.87], [-1.94, 3.26, 23.1], [-5.69, -0.04, 20.8], [-3.77, 1.47, 18.9]], "relaxed_positions_A": [[-4.26, -0.82, 6.61], [-4.26, -2.46, 7.74], [-4.26, -0.82, 9.28], [-4.27, -2.46, 10.65], [-4.27, -0.82, 12.08], [-4.28, -2.46, 13.52], [-4.26, -0.81, 14.94], [-4.24, -2.46, 16.36], [-5.68, 1.65, 6.61], [-5.68, 0.0, 7.74], [-5.69, 1.64, 9.28], [-5.69, 0.0, 10.65], [-5.69, 1.64, 12.09], [-5.69, 0.0, 13.53], [-5.7, 1.64, 14.95], [-5.69, 0.0, 16.37], [-2.84, 1.65, 6.61], [-2.84, 0.0, 7.74], [-2.84, 1.64, 9.28], [-2.84, 0.0, 10.65], [-2.84, 1.64, 12.09], [-2.84, 0.0, 13.53], [-2.85, 1.64, 14.94], [-2.84, -0.01, 16.4], [-4.26, 4.11, 6.61], [-4.26, 2.47, 7.74], [-4.26, 4.11, 9.28], [-4.27, 2.47, 10.65], [-4.27, 4.11, 12.09], [-4.26, 2.45, 13.52], [-4.27, 4.11, 14.91], [-4.28, 2.49, 16.36], [-5.68, -3.28, 6.61], [-7.11, 2.47, 7.74], [-5.69, -3.28, 9.28], [-5.69, -4.93, 10.65], [-5.69, -3.29, 12.09], [-1.43, 7.4, 13.53], [-5.69, -3.28, 14.94], [-1.41, 7.4, 16.4], [-1.42, 4.11, 6.61], [-1.42, 2.47, 7.74], [-1.42, 4.11, 9.28], [-1.42, 2.47, 10.65], [-1.42, 4.1, 12.09], [-1.42, 2.46, 13.53], [-1.42, 4.1, 14.94], [-1.43, 2.47, 16.39], [-1.42, -0.82, 6.61], [-2.84, 4.93, 7.74], [-1.42, -0.82, 9.28], [-2.84, 4.93, 10.65], [-1.42, -0.82, 12.09], [-2.84, 4.94, 13.51], [-1.42, -0.82, 14.94], [-2.85, 4.91, 16.36], [-3.36, -0.84, 29.28], [-4.31, 4.09, 27.58], [-5.25, -2.48, 24.91], [-3.33, -0.91, 23.11], [-1.44, 0.8, 20.99], [-5.5, -2.49, 18.85], [-6.2, 2.45, 29.28], [-5.73, -0.02, 27.58], [-2.4, 5.73, 24.91], [-6.14, 2.49, 23.11], [-4.28, 4.1, 20.87], [-2.23, 5.98, 18.85], [-1.93, 3.27, 29.28], [-1.46, 0.8, 27.58], [-3.82, 1.62, 24.91], [-1.99, 3.28, 23.12], [-5.7, -0.02, 20.71], [-3.68, 1.38, 18.84]], "largest_force_eV_per_A": 0.042}, "notes_on_the_results": {"warnings": ["Bi has few states at its Fermi level, which its faces, strain or doping can therefore move, and it's calculated without spin–orbit coupling.", "In the joined cell, through much of the slab of Bi, some distances between neighbours have changed by about 0.3 Å beyond any strain, so it may no longer have the structure that is named."]}, "run_times": ["structure search with the learned potential PET-MAD and D3 (74 atoms): 118 s on 16 vCPUs (Intel Xeon).", "r²SCAN+rVV10 relaxation of a slab in our DFT code, 5 runs (18 to 74 atoms): 23 to 428 s each on 16 vCPUs (Intel Xeon).", "r²SCAN+rVV10 single point of a slab in our DFT code, 2 runs (74 atoms): 218 to 313 s each on 60 vCPUs (Intel Xeon).", "r²SCAN+rVV10 single point of a slab in our DFT code, 3 runs (18 to 56 atoms): 61 to 319 s each on 16 vCPUs (Intel Xeon)."]}